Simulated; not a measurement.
{"formula": "BaSm2PtO5", "space_group": "P4/mbm", "property": "point defect", "of": {"defect": "Pt on Ba's site"}, "method": {"name": "r²SCAN supercell at one k-point, searched from several starting structures in PBEsol, corrected for its size, and set against HSE06's band edges", "program": "VASP 6.6.1, with our DFT code for the band edges and the permittivity, and pydefect 0.10.1 for the correction"}, "notes": ["Charges from +2 to −2 were calculated, in a supercell of 72 atoms whose images lie 11.1 Å apart. There, at one mean-value k-point, away from Γ, VASP relaxed 22 defect structures with PBEsol, and then, with r²SCAN, the best at each charge that the defect held. A relaxation stops, often at its first step in the second functional, once it is predicted to gain under 4 meV more in the first or 8 meV in the second, and that gain is counted. One that runs out of steps may have up to 50 meV left. The size correction (after Kumagai and Oba) uses a static permittivity of 23 to 24 by axis.", "The remaining notes are on the crystal's structure and ground state.", "Sm is calculated as trivalent, with its 4f electrons held in the core, so their moment and levels are left out. Its PAW file is pslibrary's, regenerated with an added f projector that was set by agreement with VASP.", "Sm's empty 4f level may really lie below the conduction band, and narrow the gap.", "The gap in r²SCAN is usually too narrow, unless a real 4f level lies inside it.", "With spin–orbit coupling a gap in r²SCAN is usually too narrow, so it needn't be nearer the real one than the gap without.", "The ground state's values with spin–orbit coupling are our DFT code's without it, plus the changes that VASP finds in r²SCAN, since our DFT code can't add it with our PAW files that hold 4f electrons in the core."], "caution": "The crystal's structure or ground state is in some doubt; see the notes after the results.", "structure": {"cell": {"a": 6.683, "c": 5.915}, "sites": [["Ba", "2a", 0, 0, 0], ["Sm", "4h", 0.1734, 0.6734, 0.5], ["Pt", "2d", 0, 0.5, 0], ["O", "2b", 0, 0, 0.5], ["O", "8k", 0.3603, 0.8603, 0.256]], "relaxed_in": "r²SCAN", "starting_structure": "a measured one from the Crystallography Open Database"}, "values": {"host_band_gap_eV": 3.9, "stable_charges": [2, 1, 0, -1, -2], "transition_levels": [{"charges": "+2/+1", "above_valence_band_eV": 0.42, "below_conduction_band_eV": 3.48}, {"charges": "+1/0", "above_valence_band_eV": 0.79, "below_conduction_band_eV": 3.1}, {"charges": "0/-1", "above_valence_band_eV": 1.11, "below_conduction_band_eV": 2.78}, {"charges": "-1/-2", "above_valence_band_eV": 2.14, "below_conduction_band_eV": 1.76}], "formation_energy_with_fermi_level_at_valence_band_top_eV": {"+2": 2.67, "+1": 3.08, "0": 3.88, "-1": 4.99, "-2": 7.13}, "formation_energy_with_fermi_level_in_mid_gap_eV": 3.04, "growth_for_these_energies": {"favours_the_defect": "most", "chemical_potentials_from_elements_at_0_K_eV": {"Pt": 0.0, "Ba": -4.95}, "in_equilibrium_with": ["elemental Pt", "solid Sm₂O₃ from the Materials Project", "solid Sm₂Pt₂O₇ from the Materials Project"]}, "opposite_growth": {"chemical_potentials_from_elements_at_0_K_eV": {"Pt": 0.0, "Ba": -3.67}, "in_equilibrium_with": ["solid Ba₂PtO₃ (structure by analogy)", "solid BaSm₂O₄ from the Materials Project"], "adds_to_formation_energy_eV": 1.28}, "unpaired_electrons": {"+2": null, "+1": 1, "0": null, "-1": 1, "-2": 0}, "capture_of_a_carrier": {"charge_before": -2, "captures": "hole", "zero_phonon_line_eV": 2.14, "relaxation_energy_eV": 0.46, "mean_phonon_energy_meV": 42, "huang_rhys_factor": 10.9, "classical_barrier_to_nonradiative_capture_eV": 1.53, "emission_peak_if_radiative_eV": 1.68, "emission_width_at_300_K_eV": 0.4}}, "ground_state": {"method": "r²SCAN", "program": "our DFT code", "energy_above_hull_meV_per_atom": 0, "magnetic_order_without_4f_moments": "none"}, "notes_on_the_results": {"notes": ["Aligned by the mean electrostatic potential, HSE06's valence-band top lies 0.82 eV below r²SCAN's, and its conduction-band bottom 0.17 eV above r²SCAN's, whose gap is 2.91 eV with the supercell's settings. These values leave out spin–orbit coupling, which narrows the ground state's gap by 0.14 eV. The 4f electrons of Sm are held in the core, so any band edge, level or trapping that they would bring is left out. Unless it is said below, a deep level stays put while those edges move, so its depth changes by that edge's shift.", "At a charge of 0, with two unpaired electrons and 59% of the atoms' spin on one Pt, it has 4 O at 2.18 to 3.18 Å and 4 Pt at 3.21 to 3.32 Å, where Ba had 10 O at 2.96 to 2.99 Å and 4 Pt at 3.34 Å (of which 6 O are now 3.21 to 3.26 Å away), and 2 O atoms have moved 0.8 Å towards the defect's site. At a charge of −1, with one unpaired electron and 75% of the atoms' spin on one Pt, it has 2 O at 2.20 Å and 4 Pt at 3.34 Å, where Ba had 10 O at 2.96 to 2.99 Å and 4 Pt at 3.34 Å (of which 8 O are now 3.23 Å away), and 2 O atoms have moved 0.8 Å towards the defect's site. At a charge of +1, with one unpaired electron and 61% of the atoms' spin on two Pt, it has 4 O at 2.07 to 2.97 Å and 2 Pt at 2.78 Å, where Ba had 10 O at 2.96 to 2.99 Å and 4 Pt at 3.34 Å (of which 2 Pt are now 3.99 to 4.08 Å away and 6 O are now 3.26 to 4.13 Å away), and lies 1.0 Å off the site. At a charge of +2, it has 4 O at 2.03 to 2.98 Å and 2 Pt at 2.76 to 2.79 Å, where Ba had 10 O at 2.96 to 2.99 Å and 4 Pt at 3.34 Å (of which 2 Pt are now 3.97 to 4.07 Å away and 6 O are now 3.23 to 4.12 Å away), and lies 1.0 Å off the site. At a charge of −2, it has 2 O at 2.23 Å and 4 Pt at 3.37 Å, where Ba had 10 O at 2.96 to 2.99 Å and 4 Pt at 3.34 Å (of which 8 O are now 3.27 Å away), and 2 O atoms have moved 0.7 Å towards the defect's site.", "At a charge of −2 the defect can capture a hole from the valence-band top, which frees 2.14 eV. The atoms then move, by 1.8 amu^½ Å in mass-weighted distance, and give 0.46 eV to phonons, so the emission peaks at 1.68 eV. Of that relaxation, 0.29 eV is the correction for the cell's size, mostly for the ions' polarisation beyond it. The motion and its forces are only those within the cell. By the forces that set off that motion, the phonons' mean energy is 42 meV, and so the Huang–Rhys factor is 11. That makes the band 0.33 eV wide at half its height in the cold, and 0.40 eV at 300 K. The two states' parabolas cross 1.5 eV up, which is the classical barrier to capture without light. Any error in HSE06's gap passes into these energies. Stiff modes rule the phonons' mean energy, so the Huang–Rhys factor is a lower bound. The hole is taken from its band's edge, though by this method it first traps itself in this crystal, by 0.41 eV, which would lower the zero-phonon line by as much. In our tests in GaN, this method's emission peaks were 0.15 to 0.9 eV too low.", "Where Pt has a partly filled d or f shell, its levels are less sure, since r²SCAN misplaces such a shell. The spin isn't settled, since with two unpaired electrons the charge of +2 lies only about 0.12 eV higher than with none; and with no unpaired electrons the charge of 0 lies only about 0.02 eV higher than with two.", "O₂ is taken as no richer than at 1000 K and 1 bar, and all else is at 0 K. With the Fermi level less than 0.33 eV below the conduction-band bottom its energy is below zero, so it would form until it had pushed the Fermi level back.", "The level (+2/+1) lies inside r²SCAN's own valence band, and would leave the gap if it moved with that edge to HSE06's. The level (+1/0) lies inside r²SCAN's own valence band, and would leave the gap if it moved with that edge to HSE06's. By this method, the last hole at a charge of +2 is bound hardly more deeply, if at all, than one that traps itself in the perfect crystal, which gains 0.41 eV with its self-interaction avoided. So it may belong or pass to the host, and that charge may not be stable. Each charge's spin was chosen at a k-point that splits degenerate levels, and in PBEsol unless another came close there, so a higher one may be the true one. An electron that might trap itself beside it wasn't sought. Only the nearest neighbours are listed, so longer bonds may be left out. In such a compound of Pt, HSE06's gap may be too wide as well as too narrow, and the levels' depths err with it. The edges' error also passes into the formation energies of charged states, and of those with a shallow or localised carrier.", "The remaining notes are on the crystal's structure and ground state.", "The ground state's band edges weren't searched for again with spin–orbit coupling, so its gap with that may be too wide."], "on_the_method": {"known_error": "This sort of defect wasn't checked systematically, but donors' levels deeper than 0.1 eV were 0.4 eV from measured ones on average, and anion vacancies' 0.6 eV; formation energies were 0.5 eV off for Schottky and Frenkel pairs, nearly all in halides, and a like calculation of neutral oxygen vacancies was 0.8 eV off."}}, "run_times": {"this_property": ["Our DFT code, r²SCAN single point (18 atoms, 36 k-points): 8 s on 4 vCPUs (AMD EPYC).", "Our DFT code, HSE06 single point with band energies (18 atoms, 36 k-points, bands at 3 k-points): 2.1 min on 16 vCPUs (AMD EPYC).", "Our DFT code, r²SCAN single point with band energies (18 atoms, 5×5×5 k-mesh, bands at 4 k-points): 15 s on 4 vCPUs (AMD EPYC).", "Our DFT code, r²SCAN DFPT Γ-point phonons, permittivity and Born charges with their ground state (18 atoms, 36 k-points, 128-point k-mesh for the field's response in a reduced basis): 4.1 min on 16 vCPUs (AMD EPYC).", "pydefect, finite-size charge corrections, 25 runs: 2 to 4 s each on 4 vCPUs, summing to 56 s.", "Its runs, timed or not, include those on the perfect crystal, and any on an element, but not those behind its hull of competing phases."]}}